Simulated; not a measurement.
{"formula": "BaMg2P2", "space_group": "P-3m1", "property": "relaxed structure and formation energy", "method": {"name": "r²SCAN+rVV10", "program": "dft", "known_error": "On compounds with a large volume per atom in our tests, it missed measured formation enthalpies by 0.06 eV per atom and volumes by 1.7% on average. Its competing phases and elements may have used any of our builds. Put on one zero, their energies agreed within 0.13 meV per atom in nine of ten, but about one magnetic run in fifty ended in another state."}, "notes": ["A learned potential took the relaxation's first steps, and DFT finished it. No distortion of lower symmetry was looked for, except any that an order of spins or orbitals brings, so the crystal may be unstable against one.", "The hull is built from a list of measured and predicted phases of these elements, in the same method. Most of those were relaxed by a learned potential and then loosely by DFT, which in a few left the potential's cell as it was.", "The formation energy is relative to bcc Ba, hcp Mg and black P (measured enthalpies usually start from red P or else from white P, which lies higher).", "The gap in r²SCAN+rVV10 is typically 20 to 30% too narrow, by our tests."], "structure": {"cell": {"a": 4.354, "c": 7.581}, "sites": [["Ba", "1a", 0, 0, 0], ["Mg", "2d", "1/3", "2/3", 0.3772], ["P", "2d", "1/3", "2/3", 0.7231]], "relaxed_in": "r²SCAN+rVV10", "before_relaxation": {"source": "a calculated one from the Materials Project", "space_group": "P-3m1", "cell": {"a": 4.374, "c": 7.627}, "sites": [["Ba", "1a", 0, 0, 0], ["Mg", "2d", "1/3", "2/3", 0.3781], ["P", "2d", "1/3", "2/3", 0.7212]]}}, "values": {"formation_energy_eV_per_atom": -1.133, "energy_above_hull_meV_per_atom": 0, "cohesive_energy_eV_per_atom": 3.72, "band_gap_eV": 1.45, "gap_is_direct": false, "least_direct_gap_eV": 2.07, "density_g_per_cm3": 3.31, "volume_Å3_per_atom": 24.9, "magnetic_order": "none", "dimensions_of_bonding": 3, "is_polar": false, "nearest_neighbours_Å": {"Mg–P": 2.62, "Ba–P": 3.27}, "neighbours": {"Ba": "6 P at 3.27 Å [BaP₆ octahedron, angles 83 to 97°]", "Mg": "4 P (1 at 2.62 and 3 at 2.63 Å) [MgP₄ tetrahedron]", "P": "4 Mg (1 at 2.62 and 3 at 2.63 Å) and 3 Ba at 3.27 Å"}, "shortest_distances_of_other_pairs_Å": {"Mg–Mg": 3.13, "Ba–Mg": 3.81}, "lowest_mixture_of_other_formulas": [{"formula": "Mg3P2", "space_group": "Ia-3", "share_of_atoms": 0.5, "formation_energy_eV_per_atom": -0.811, "structure_is_from": "the Materials Project"}, {"formula": "Ba2MgP2", "space_group": "Ibam", "share_of_atoms": 0.5, "formation_energy_eV_per_atom": -1.214, "structure_is_from": "our own calculations"}], "energy_above_that_mixture_meV_per_atom": -120}, "notes_on_the_results": {"notes": ["Through its 6 P, Ba shares edges with 6 Ba and 6 Mg, and corners with 12 Mg. Through its 4 P, Mg shares edges with 3 Ba and 3 Mg, and corners with 6 Ba and 6 Mg (Mg–P–Mg 112°).", "Another structure of this formula, one built by analogy with a form of BaZn₂P₂, in space group I4/mmm, lies 27 meV per atom above the crystal.", "The relaxed crystal is itself among the listed phases, one from the Materials Project, and the Materials Project or the COD lists a sample in its space group.", "No moments survive from a start with parallel spins.", "The band gap is indirect, from Γ to M. The least direct gap lies at L."]}, "run_times": {"relaxation_and_ground_state": ["r²SCAN+rVV10 single point, 2 runs (5 atoms): 5 s (375 k-points) and 9 s (81 k-points, spin-polarised) on 4 vCPUs.", "r²SCAN+rVV10 relaxation (5 atoms, 81 k-points, 5 steps): 7 s on 4 vCPUs (Intel Xeon 6975P-C).", "r²SCAN+rVV10 single point with band energies, 3 runs (5 atoms, 81 k-points): from 4 s (bands at 40 k-points) to 7 s (bands at 68 k-points) on 4 vCPUs, summing to 15 s.", "Together these used 2.4 vCPU-minutes."]}}